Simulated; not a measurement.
{"property": "core-level binding energies and their shifts (XPS)", "surface": "bare Al(111)", "species": "What this step leaves on the surface.", "step": "Ligand's decomposition on a metal, on bare Al(111): first NH₂ is adsorbed alone; and in this step it breaks at its N–H bond", "equation": "NH₂* → NH* + H*", "notation": "A star marks what is bound to the surface.", "molecules": ["NH₃, ammonia"], "structure_from": "r²SCAN+rVV10 in our DFT code relaxed it, after a search with a learned potential. In that functional the step's energy is -0.32 eV, where a negative one is downhill. That doesn't show that the step occurs, and the product may have lower forms.", "series": ["Core levels after a step on several surfaces: first NH₂ is adsorbed alone; and in this step it breaks at its N–H bond, changing the surface"], "slab": "The slab was cut from the bulk crystal, with 4 atomic layers. The lowest 2 are held at the bulk's places. Here its cell has 64 Al, N and 2 H in all, on 1.10 nm², which makes 0.91 of the added species per nm².", "definition": "A binding energy is the energy that takes one electron out of that atom's core shell, with the other electrons relaxed and the nuclei held, as in the main line of an X-ray photoelectron spectrum (XPS). It counts from the Fermi level. For a shift from a gas, the clean face's work function is added. A shift is this line less the other, so that a positive one is a higher binding energy. Its initial-state part is the change in the depth of the shell's Kohn–Sham level without a hole, and its final-state part is the rest, which is negative where the hole is better screened. Satellites, multiplets and vibrations are left out.", "method": "Plane-wave PAW DFT in VASP 6.6.1, in r²SCAN, RPBE and PBEsol, all on that one structure, with a cutoff of 450 eV, real-space projectors, Gaussian smearing of 0.15 eV, a Γ-centred 3×3 mesh, and the Coulomb kernel cut off across the vacuum. The PAW files are Al_GW, N_GW and H. Each energy is the difference of two self-consistent total energies, with and without the hole (ΔSCF). The hole is spherical and has no spin, and the rest of the core is frozen. The runs have no spin. The electron goes to the Fermi level. Our own classical correction, for a charge and its mirror image with the calculated dipole, takes out the repulsion of the hole's periodic images. Charges are Bader's, from critic2, and count the hole's own. They're only a rough guide to a shift, since a hole makes its atom's basin swell, and the border between two atoms of one element moves easily. So a species' gain of Bader electrons overstates what the hole draws from the slab, most of all where its atom is bonded to the surface. A bond here is a distance within about 0.4 Å of the sum of two covalent radii.", "scale": "The calculation gives only differences, so each functional is made to match one measured line of each element, which no shift depends on: N 1s at 405.52 eV in NH3 gas (as given by Jana and Herbert, 2023); Al 2p3/2 at 72.7 eV from the Fermi level in aluminium (as given by Preobrajenski et al., 2021).", "known_errors": "Our lab check was on faces of metals, clean and with atoms or small molecules. r²SCAN missed 19 measured shifts of the substrate's own top atoms by 0.07 eV on average, or 20% of their mean size (RPBE by 0.06 eV and PBEsol by 0.06 eV), and by 0.1 at most, and had the right sign in 15 of the 15 of 0.2 eV or more. It missed 34 binding energies by 0.20 eV on average, or 0.05% (RPBE by 0.26 eV and PBEsol by 0.27 eV), and by 0.7 at most. In a change of those from one species or surface to another it missed by 0.29 eV, or 23% of the changes' mean size. That met our own marks. It had no case like this one, with such a species on this sort of substrate, so these values' errors may be larger. On the molecules by which we chose the PAW files, r²SCAN's shifts differed on average from those of all-electron PySCF, whose whole core relaxes, by 0.04 eV for N (1%; 8 molecules; 0.02 eV in the final-state part alone) and 0.15 eV for Al (6%; 6 molecules; 0.09 eV in the final-state part alone). In tests on Al, Cu or Ru, a line moved by 0.02 eV on average and 0.07 at most with the holes twice as far apart, at the same coverage (6 holes, in PBEsol); by 0.01 eV on average and 0.02 at most with a finer k-mesh (6 holes, in PBEsol); by 0.04 eV on average and 0.14 at most with a cutoff of 600 eV and exact projectors (6 holes, in r²SCAN). At the top of a tall species the holes' distance moved one by 0.11 eV. No thicker slab of a metal was tested. No shift of a surface species from a free molecule was checked against measurements, and such a one also has the error of the face's vacuum level. The lines are for this coverage, and include the field of the species in the other cells. In three PBEsol tests outside metals, a quarter of the coverage moved a line by 0.14 to 0.37 eV, or 14 to 27% of the species' change to the vacuum level. A line also depends on its structure: bonds 0.02 Å shorter moved one molecule's Hf 4f by 0.22 eV.", "substrate": {"about": "Its own lines are of a hole in a supercell of 64 atoms of the bulk crystal, at the slab's calculated lattice. The scales' crystals have lattices of their own, so even a pure metal's line can differ a little from the one that sets its scale.", "binding_energy_eV": {"Al 2p3/2": {"r²SCAN": 72.65, "RPBE": 72.64, "PBEsol": 72.64}}, "clean_face's_work_function_eV": {"r²SCAN": 4.07, "RPBE": 3.97, "PBEsol": 4.1}, "work_function_with_the_species_in_r²SCAN_eV": 4.0}, "lines": [{"line": "N 1s", "atom": "N1", "which_is": "N in NH, bonded to H, and to 3 Al of the surface", "atoms_like_it_with_itself": 1, "bond_lengths_ang": {"H": [1.02], "surface Al": [1.93, 1.93, 1.93]}, "height_over_the_clean_face's_outermost_heavy_atom_ang": 0.9, "binding_energy_eV": {"r²SCAN": 397.48, "RPBE": 397.48, "PBEsol": 397.65}, "shifts": [{"from": "free NH3's N bonded to 3 H", "eV": {"r²SCAN": -3.97, "RPBE": -4.08, "PBEsol": -3.77}, "initial-state_part_in_r²SCAN_eV": 0.7, "final-state_part_in_r²SCAN_eV": -4.67}], "in_r²SCAN": {"bader_charge_without_and_with_the_hole_e": [-2.11, -1.69], "species'_gain_of_bader_electrons_with_the_hole": 0.37, "correction_for_the_hole's_images_already_included_eV": 0.0}}, {"line": "Al 2p3/2", "atom": "Al2", "which_is": "surface Al bonded to 9 Al, and to N of the species", "atoms_like_it_with_itself": 3, "bond_lengths_ang": {"Al": "2.76 to 2.97", "species N": [1.93]}, "height_over_the_clean_face's_outermost_heavy_atom_ang": 0.0, "binding_energy_eV": {"r²SCAN": 72.91, "RPBE": 72.92, "PBEsol": 72.93}, "shifts": [{"from": "the substrate's own line", "eV": {"r²SCAN": 0.26, "RPBE": 0.28, "PBEsol": 0.28}, "initial-state_part_in_r²SCAN_eV": 0.18, "final-state_part_in_r²SCAN_eV": 0.08}], "in_r²SCAN": {"bader_charge_without_and_with_the_hole_e": [0.64, -0.63], "correction_for_the_hole's_images_already_included_eV": 0.0}}, {"line": "Al 2p3/2", "atom": "Al3", "which_is": "surface Al bonded to H and 9 Al", "atoms_like_it_with_itself": 1, "bond_lengths_ang": {"H": [1.62], "Al": "2.78 to 3.00"}, "height_over_the_clean_face's_outermost_heavy_atom_ang": 0.2, "binding_energy_eV": {"r²SCAN": 72.43, "RPBE": 72.48, "PBEsol": 72.48}, "shifts": [{"from": "the substrate's own line", "eV": {"r²SCAN": -0.22, "RPBE": -0.17, "PBEsol": -0.16}, "initial-state_part_in_r²SCAN_eV": -0.33, "final-state_part_in_r²SCAN_eV": 0.11}], "in_r²SCAN": {"bader_charge_without_and_with_the_hole_e": [0.77, -0.62], "correction_for_the_hole's_images_already_included_eV": 0.0}}], "agreement_of_the_functionals": {"shifts_whose_sign_they_agree_on": 3, "shifts_whose_sign_they_disagree_on": 0, "their_mean_span": "0.13 eV, or 9% of the shifts' mean size"}, "clean_face's_top_atoms'_binding_energies_in_r²SCAN_eV": ["Al bonded to 9 Al, 0.0 Å deep: 72.58", "Al bonded to 12 Al, 2.3 Å deep: 72.63"], "structure": {"about": "In Å, with z along the outward normal. The atoms with lines are numbered, and the rest of the species and the slab's nearest atoms follow.", "cell_ang": [[11.281, 0.0, 0.0], [-5.641, 9.77, 0.0], [0.0, 0.0, 19.0]], "atoms": ["N1 0.00 0.00 0.00", "Al2 0.03 -1.69 -0.92", "Al3 -2.87 -1.66 -0.70", "H -0.02 -0.01 1.02", "H -2.64 -1.52 0.91", "Al -1.45 0.88 -0.92", "Al 1.47 0.85 -0.90", "Al 1.44 -4.07 -0.93", "Al -1.39 -4.08 -0.96", "Al -4.23 -4.07 -0.96", "Al -5.64 -1.62 -0.96", "Al 0.01 -3.25 -3.27", "Al -1.44 -0.83 -3.16", "Al 1.41 -0.80 -3.23", "Al 2.88 -1.65 -1.00", "Al -4.22 0.84 -0.96", "Al -2.81 -3.23 -3.24", "Al -4.21 -0.82 -3.24", "Al -5.63 -6.45 -1.00"]}, "run_times": ["the ground state of a slab in VASP, in PBEsol and then RPBE and then r²SCAN (67 atoms): 547 s on 16 vCPUs (AMD EPYC).", "a core hole of a slab in VASP, in PBEsol and then RPBE and then r²SCAN, 3 runs (67 atoms): 327 to 645 s each on 16 vCPUs (AMD EPYC, Intel Xeon)."]}